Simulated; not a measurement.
{"formula": "Sc2Rh4Ir2C", "space_group": "I4/mmm", "property": "optical response and colour of a metal", "method": {"name": "r²SCAN", "program": "dft", "known_error": "In our tests on 21 metals, its reflectance near 633 nm missed the measured one by 4 percentage points in the median, but by 19 to 28 in copper, TiN and AuAl₂, and in an earlier test by 38 in VN."}, "notes": ["The spectrum is that of independent particles, without local fields or spin–orbit coupling. The free electrons' damping isn't calculated, but taken as 0.1 eV. The transitions between bands are smeared by 0.1 eV, and their lifetimes, which would smooth peaks and dips, are left out.", "A reflectance is a flat surface's at normal incidence, and the colour is that of its mirror reflection in daylight. They and ε are means over polarisations. The film is free-standing and has that mean ε, and the sunlight is AM1.5G. The sphere is far smaller than the wavelength, and a value for a range is a mean over photon energy.", "The lowest plasmon is taken as the first energy at which ε₁ rises through zero with an ε₂ under 2, or under 5 if that zero is sharp. The strongest peak of energy loss can lie far higher. Over 8 eV ε₁ often grazes zero, so the plasmon can be many eV wide, and another zero could have counted. Its energy hasn't been tested against measurement."], "structure": {"cell": {"a": 5.633, "c": 7.923}, "sites": [["Sc", "4d", 0, 0.5, 0.25], ["Rh", "8h", 0.2568, 0.2568, 0], ["Ir", "4e", 0, 0, 0.2547], ["C", "2a", 0, 0, 0]], "relaxed_in": "r²SCAN", "starting_structure": "a guess, made by putting other elements into another crystal's structure, and relaxing or resizing it with learned potentials"}, "values": {"unscreened_plasma_energy_of_free_electrons_eV": 5.1, "least_unscreened_plasma_energy_over_polarisations_eV": 5.01, "polarisation_of_plasmon_and_onset": "none, as they are those of the mean ε", "lowest_plasmon_eV": 20.9, "interband_onset_eV": null, "reflectance_percent": {"450 nm": 53, "550 nm": 55, "633 nm": 53, "650 nm": 53}, "permittivity_at_633_nm": {"ε1": 6.8, "ε2": 24}, "interband_ε2": {"0.5 eV": 52, "0.75 eV": 40, "1 eV": 35, "1.25 eV": 21, "1.5 eV": 19, "2 eV": 24, "3 eV": 18, "5 eV": 9.6}, "colour_CIELAB": {"L*": 79, "a*": -3, "b*": 2, "C*": 3}, "sunlight_absorbed_by_an_opaque_piece_percent": 42, "daylight_through_a_10_nm_film_percent": 17, "width_of_hyperbolic_range_eV": 0.0, "absorption_of_a_small_sphere_in_water_um2_per_um3": {"400 to 700 nm": 11, "700 to 1350 nm": 5.5}, "mean_interband_ε2_from_800_to_2500_nm": 32}, "ground_state": {"method": "r²SCAN", "program": "dft", "energy_above_hull_meV_per_atom": 0, "magnetic_order": "none"}, "notes_on_the_results": {"notes": ["The free electrons' plasma energy is 5.10 eV (5.0 across c and 5.3 along c). The mean ε₁ first rises through zero at 1.38 eV, but with an ε₂ of 19 that is too damped to count as a plasmon. The lowest zero that is sharp, or has little loss, is the plasmon at 20.90 eV.", "Up to 8 eV, the mean ε₂ of the transitions between bands has local peaks of 26 at 2.2 eV and 21 at 3.8 eV. It is already over 1 at 0.3 eV, the lowest energy that is looked at, so no onset is given. A clear window, in which it stays under 1 just above the plasmon, is looked for only where the plasmon lies under 5 eV.", "At 633 nm, depending on the polarisation, it reflects 54% across c and 51% along c, a contrast of 3 points.", "The absorption of a small sphere of it in water has no strong, clear peak between 0.5 and 5 eV, but rises to 54 μm² per μm³ by 5 eV. The sphere's plasmon needs ε₁ near −3.5 and a small ε₂.", "From 2.34 eV to 3.05 eV, ε₁ is negative for one polarisation and positive for another, and that is the widest of several such stretches. But to count as hyperbolic it has to be larger in size than ε₂ in both, and no such range is 0.05 eV wide. Within that stretch it comes nearest at 2.60 eV, where ε is −4.6 + 21i across c and 6.7 + 19i along c."]}, "run_times": {"this_property": ["r²SCAN single point with independent-particle optics (9 atoms, 8×8×8 k-mesh, 146 bands, k·p interpolation between the k-points): 97 s on 4 vCPUs (AMD EPYC)."]}}